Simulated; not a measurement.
{"formula": "CuGaSnSe4", "space_group": "I-4", "property": "Pockels effect", "method": {"name": "r²SCAN perturbation theory for χ⁽²⁾, the Raman tensors and the Born charges, and r²SCAN+rVV10 finite displacements for the vibrations at Γ, in a clamped cell at 0 K and at low optical frequency", "program": "The DFT code, with our own scripts for combining those by Veithen, Gonze and Ghosez's formula", "known_error": "In our tests on three crystals whose gaps in r²SCAN are under 1.5 eV, CdSe's r was 0.9 times the measured one, GaAs's 1.4 times, and CuCl's had the wrong sign."}, "notes": ["r is in Voigt's notation, with x, y and z along a, b and c. Symmetry gives the entries that aren't listed, and all change sign in the inverted crystal.", "Each largest value is over all polarisations of the light and directions of the field. The field's sense, which isn't given, is the one that makes r positive, and its parts' signs follow that.", "A field E changes the refractive index n by −n³rE/2.", "Copper's filled 3d levels lie too high in r²SCAN, which often makes the gap far too narrow, so the electrons' response may be several times too large.", "The values leave out spin–orbit coupling.", "The remaining notes are on the crystal's structure and ground state.", "r²SCAN+rVV10 puts Cu's and Ag's filled d levels too high, so such a compound's gap is typically 0.6 to 1.1 eV too narrow, and can close."], "values": {"largest_r_pm_per_V": 6.43, "largest_n3r_pm_per_V": 180, "largest_n3r_over_the_permittivity_along_the_field_pm_per_V": 15.6, "of_the_largest_r": {"light_polarised": "at θ = 52° from z and φ = −39° from x", "field": "at θ = 61° from z and φ = −37° from x", "electrons_part_pm_per_V": 5.72, "ions_part_pm_per_V": 0.71, "clamped_permittivity_along_the_field": 11.6, "vibrations_that_give_most": [{"frequency_cm-1": 166, "part_pm_per_V": 0.64, "kinetic_energy": "52% on Cu and 45% on Se"}, {"frequency_cm-1": 220, "part_pm_per_V": -0.39, "kinetic_energy": "65% on Se and 35% on Sn"}, {"frequency_cm-1": 228, "part_pm_per_V": -0.29, "kinetic_energy": "57% on Se, 30% on Sn and 13% on Ga"}]}, "r_pm_per_V": {"r41": 5.63, "r63": 4.89, "r51": -1.4, "r13": -1.11}, "electrons_parts_pm_per_V": {"r41": 4.8, "r63": 4.94, "r51": -1.2, "r13": -1.23}, "ions_parts_pm_per_V": {"r41": 0.83, "r63": -0.05, "r51": -0.2, "r13": 0.12}, "refractive_indices_for_light_polarised": {"across c": 3.016, "along c": 3.062}}, "structure": {"cell": {"a": 5.562, "c": 11.108}, "sites": [["Cu", "2a", 0, 0, 0], ["Ga", "2b", 0, 0, 0.5], ["Sn", "2c", 0, 0.5, 0.25], ["Se", "8g", 0.2249, 0.2737, 0.8746]], "relaxed_in": "r²SCAN+rVV10", "starting_structure": "a calculated one from the Materials Project"}, "ground_state": {"method": "r²SCAN+rVV10", "program": "dft", "energy_above_hull_meV_per_atom": 12, "magnetic_order": "none"}, "notes_on_the_results": {"notes": ["The electrons' response keeps r²SCAN's own gap, which is about 0.8 eV on its k-mesh, though a mesh can miss the band edges. The cell is clamped, as above its acoustic resonances, so the part that a piezoelectric strain adds is left out.", "The product n³r is largest for about the same light and field as r.", "The ratio of n³r to the clamped permittivity along the field is largest for about the same light and field as r."]}, "run_times": {"this_property": ["r²SCAN DFPT Raman tensors and χ⁽²⁾ with their ground state (7 atoms, 4×4×4 k-mesh, 10×10×10 k-mesh for the density and further k-points of its own for the field's response): 17 min on 16 vCPUs (Intel Xeon).", "r²SCAN+rVV10 finite-difference Γ-point phonons with their ground state (7 atoms, 245 k-points): 2.6 min on 16 vCPUs (Intel Xeon).", "r²SCAN DFPT permittivity and Born charges with their ground state (7 atoms, 245 k-points, 980-point k-mesh for the density and further k-points of its own for the field's response): 62 s on 16 vCPUs (AMD EPYC).", "Together these used 5.6 vCPU-hours."]}}